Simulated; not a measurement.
{"formula": "Ga2S3", "space_group": "P6_1", "property": "surface energy and band edges", "of": {"face": "(1 0 -1 1)", "terminations": ["half a plane of S, with 2 Ga at 0.59 Å beneath it as cut", "half a plane of S, with 2 S at 0.82 Å beneath it as cut"]}, "method": {"name": "r²SCAN on a slab, with HSE06 for the band edges that are marked so", "program": "dft", "known_error": "We haven't tested such a face's values against measurement."}, "notes": ["The cut leaves half of one plane on each side, and a face that ends in a whole plane can have very different values.", "The cut breaks 6.1 Ga–S (2.20 to 2.34 Å) bonds per nm², for the two new faces together.", "The slab's two sides differ, so its energy and stress are their means, and any pair of numbers is in the order of the terminations.", "The slab is bare and stoichiometric. A learned potential (PET-OMat) chose its cut and starting positions, from which r²SCAN relaxed it, with its middle held. A reconstruction may have been missed.", "The remaining notes are on the crystal's structure and ground state.", "The gap in r²SCAN is typically 20 to 30% too narrow, by our tests."], "caution": "Some of these results are doubtful; see the notes after them.", "structure": {"cell": {"a": 6.476, "c": 18.141}, "sites": [["Ga", "6a", 0.0055, 0.3313, 0], ["Ga", "6a", 0.018, 0.3641, 0.6636], ["S", "6a", 0.0012, 0.3455, 0.8721], ["S", "6a", 0.0149, 0.3341, 0.5363], ["S", "6a", 0.0129, 0.6743, 0.7112]], "relaxed_in": "r²SCAN", "starting_structure": "a calculated one from the Materials Cloud three-dimensional crystals database, as copied in the data set Massive Atomic Diversity", "slab": {"atoms": 180, "thickness_A": 16.1, "surface_cell": {"a": 12.95, "b": 19.26, "gamma": 80.3}}}, "values": {"mean_surface_energy_J_per_m2": 0.58, "ionisation_energy_eV": null, "electron_affinity_eV": null, "mean_tensile_surface_stress_averaged_over_directions_N_per_m": 0.1, "outer_atoms_move_out_from_slab_middle_A": [{"S": {"least": -0.01, "greatest": 0.19}}, {"S": {"least": -0.16, "greatest": 0.23}}]}, "ground_state": {"method": "r²SCAN", "program": "dft", "energy_above_hull_meV_per_atom": 0, "magnetic_order": "none"}, "notes_on_the_results": {"notes": ["Once relaxed, the slab seems to have an electric field inside, which tilts its levels from one face to the other. So its levels are unreliable, and aren't given as values.", "Relaxing forms new S–S bonds of 2.07 Å.", "It moves S atoms by up to 2.6 Å, so the values are of a face that has rearranged, and may no longer end as it was cut.", "The slab has a gap of at most 0.7 eV, because its faces have states of their own or charge passes between them. Moments or a larger reconstruction could widen the gap and lower the energy."]}, "run_times": {"this_property": ["The learned potential PET-OMat, first guess at the structure, which DFT may not use (30 atoms): 11 s on 4 vCPUs (AMD EPYC).", "The learned potential PET-OMat, screening and relaxations of candidate slabs, 5 runs: from 98 s (at most 128 atoms, 1 face) to 12 min (at most 128 atoms, 10 faces) on 16 vCPUs, summing to 23 min.", "r²SCAN relaxation in a fixed cell, 7 runs (cell with vacuum): from 86 s (60 atoms, 3 k-points, 4 steps) to 36 min (120 atoms, 2 k-points, 16 steps) on 16 vCPUs (AMD EPYC), summing to 94 min.", "r²SCAN relaxation in a fixed cell (180 atoms, 4 k-points, cell with vacuum, 20 steps): 1.9 h on 32 vCPUs (AMD EPYC).", "r²SCAN single point, 18 runs: from 50 s (60 atoms, 20 k-points) to 33 min (60 atoms, 195 k-points) on 16 vCPUs, summing to 2.5 h.", "r²SCAN single point, 5 runs: from 44 s (30 atoms, 24 k-points) to 3.4 min (60 atoms, 2 k-points, cell with vacuum) on 4 vCPUs (AMD EPYC), summing to 7.4 min.", "r²SCAN single point, 5 runs (cell with vacuum): from 7.8 min (180 atoms, 6 k-points) to 47 min (150 atoms, 27 k-points) on 32 vCPUs (AMD EPYC), summing to 2.4 h.", "r²SCAN single point with band energies, 2 runs (90 atoms, 8 k-points, bands at 10 k-points, cell with vacuum): 9.3 to 9.7 min each on 16 vCPUs (AMD EPYC).", "r²SCAN single point with band energies (30 atoms, 32 k-points, bands at 1 k-point): 56 s on 4 vCPUs (Intel Xeon).", "r²SCAN single point with band energies, 2 runs (180 atoms, cell with vacuum): 26 min (4 k-points, bands at 9 k-points) and 32 min (6 k-points, bands at 10 k-points) on 32 vCPUs.", "HSE06 single point with band energies (30 atoms, 32 k-points, bands at 2 k-points): 3.9 min on 32 vCPUs (AMD EPYC).", "HSE06 single point (60 atoms, 2 k-points, cell with vacuum): 8.2 min on 16 vCPUs (AMD EPYC).", "HSE06 single point, 2 runs (120 atoms, 2 k-points, cell with vacuum): 25 to 59 min each on 32 vCPUs.", "Together these used 295 vCPU-hours.", "These runs were for 7 cuts of its faces together."]}}